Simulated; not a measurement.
{"material": "amorphous Zr₀.₈Sc₀.₂O₁.₉ on GaN", "family": "amorphous insulators on GaN and silicon carbide", "design": {"channel": "GaN", "host": "Zr", "guest": "Sc", "share": 0.2, "nitrogen": 0}, "what": "one periodic stack of amorphous Zr₀.₈Sc₀.₂O₁.₉ and GaN(0001), with two interfaces", "formula": "Ga120Sc8Zr32H18N120O85", "method": "Quenched from the melt with the learned potential PET-MAD, and partly relaxed in r²SCAN with the channel's inner planes held. The barriers use this stack's line-up, HSE06 edges for the channel, and dielectric-dependent PBE0 edges for the vibrating glass. The channel is two mirrored halves, whose backs are capped with hydrogen and face each other across a gap.", "check_against_measurements": {"summary": "Barriers for holes were compared with 18 photoemission values from three groups, mostly of simple oxides on GaN. A change of insulator within one group's values was 0.63 eV off, against 1.03 eV for predicting no change, but among the metal oxides alone it was hardly better than predicting no change. Barriers for electrons failed the same check (1.6 eV off, no better than no change), and oxynitrides, the interface's own dipole and the other properties are unchecked.", "properties": {"barrier for holes": {"bar": "missed, with an error in a change of 0.63 eV, where 0.5 was allowed and predicting no change gives 1.03", "least_change_taken_as_resolved": "0.65 eV"}}, "failed": {"barrier for electrons": "an error in a change of 1.63 eV, against a bar of 0.50 and 1.60 for predicting no change"}}, "known_limit": "Against 12 measured cases on GaN and SiC, ten of this method's conduction edges were within about 0.8 eV, as often high as low. MgO's was about 3 eV too low, and that of an oxide of Al and Ti 1.5 eV too high. So a change in the barrier for electrons between insulators was no better than predicting none.", "caveats": ["By our own rule, a cell is partly crystallised if its cations' strongest Bragg peak is over half a perfect crystal's. Glassy ones have 0.15 to 0.4 of it, and some lie between.", "The hybrid's gaps of these glasses can miss those of real films by about 2 eV either way. Silica's is 9.9 eV against a measured 8.9 (Afanas'ev and Stesmans, 2000), and MgO's barriers on GaN are 2.3 eV for holes and 0.1 for electrons, against a measured 1.2 and 2.8 (Supardan and colleagues, 2019)."], "against_photoemission": "This very pair wasn't compared. In the check's ZrO₂ on GaN, the insulator's conduction edge over the channel's valence edge is 0.32 eV below one group's measured value, and the barrier for holes is 0.75 eV above one group's measured value. This design may miss by another amount.", "quench_ps": 13.8, "partly_crystallised": false, "strongest_bragg_peak_of_the_cations": 0.387, "barriers_ev": {"electrons": 1.831, "holes": 0.738}, "r2scan_gap_at_one_k_point_ev": 2.187, "largest_force_left_ev_angstrom": 0.165, "structure_from_learned_potential": {"lattice_angstrom": [[9.567, 5.524, 0.0], [-9.567, 5.524, 0.0], [0.0, 0.0, 47.103]], "sites_fractional": [["Ga", 1.0, 0.5053, 0.5961], ["Ga", 0.1707, 0.8397, 0.5964], ["Ga", 0.0003, 0.0056, 0.5969], ["Ga", 0.169, 0.3395, 0.5959], ["Ga", 0.336, 0.6694, 0.595], ["Ga", 0.3373, 0.1765, 0.5976], ["Ga", 0.5033, 0.5064, 0.5952], ["Ga", 0.667, 0.8388, 0.5956], ["Ga", 0.5009, 0.0034, 0.5945], ["Ga", 0.6658, 0.336, 0.5951], ["Ga", 0.838, 0.6771, 0.594], ["Ga", 0.8337, 0.1726, 0.596], ["N", 0.167, 0.6707, 0.5827], ["N", 0.335, 0.0075, 0.5827], ["N", 0.1673, 0.171, 0.5833], ["N", 0.3352, 0.5031, 0.5817], ["N", 0.5019, 0.838, 0.5813], ["N", 0.503, 0.3397, 0.5817], ["N", 0.6698, 0.6742, 0.5818], ["N", 0.8345, 0.0061, 0.5826], ["N", 0.6678, 0.1707, 0.582], ["N", 0.8332, 0.5049, 0.5823], ["N", 0.0064, 0.8426, 0.582], ["N", 0.9999, 0.3382, 0.5823], ["Ga", 0.1665, 0.6671, 0.5409], ["Ga", 0.3332, 0.0013, 0.541], ["Ga", 0.1669, 0.167, 0.5413], ["Ga", 0.3335, 0.5001, 0.5405], ["Ga", 0.5005, 0.8339, 0.5403], ["Ga", 0.5001, 0.3338, 0.5406], ["Ga", 0.6668, 0.6675, 0.5404], ["Ga", 0.8337, 0.0008, 0.5409], ["Ga", 0.6671, 0.1672, 0.5405], ["Ga", 0.8333, 0.5003, 0.5406], ["Ga", 0.0015, 0.8351, 0.5406], ["Ga", 1.0, 0.3339, 0.5408], ["N", 0.0, 0.5, 0.5269], ["N", 0.1667, 0.8333, 0.5269], ["N", 0.0, 0.0, 0.5269], ["N", 0.1667, 0.3333, 0.5269], ["N", 0.3333, 0.6667, 0.5269], ["N", 0.3333, 0.1667, 0.5269], ["N", 0.5, 0.5, 0.5269], ["N", 0.6667, 0.8333, 0.5269], ["N", 0.5, 0.0, 0.5269], ["N", 0.6667, 0.3333, 0.5269], ["N", 0.8333, 0.6667, 0.5269], ["N", 0.8333, 0.1667, 0.5269], ["Ga", 0.0, 0.5, 0.4854], ["Ga", 0.1667, 0.8333, 0.4854], ["Ga", 0.0, 0.0, 0.4854], ["Ga", 0.1667, 0.3333, 0.4854], ["Ga", 0.3333, 0.6667, 0.4854], ["Ga", 0.3333, 0.1667, 0.4854], ["Ga", 0.5, 0.5, 0.4854], ["Ga", 0.6667, 0.8333, 0.4854], ["Ga", 0.5, 0.0, 0.4854], ["Ga", 0.6667, 0.3333, 0.4854], ["Ga", 0.8333, 0.6667, 0.4854], ["Ga", 0.8333, 0.1667, 0.4854], ["N", 0.1667, 0.6667, 0.4718], ["N", 0.3333, 1.0, 0.4718], ["N", 0.1667, 0.1667, 0.4718], ["N", 0.3333, 0.5, 0.4718], ["N", 0.5, 0.8333, 0.4718], ["N", 0.5, 0.3333, 0.4718], ["N", 0.6667, 0.6667, 0.4718], ["N", 0.8333, 1.0, 0.4718], ["N", 0.6667, 0.1667, 0.4718], ["N", 0.8333, 0.5, 0.4718], ["N", 0.0, 0.8333, 0.4718], ["N", 1.0, 0.3333, 0.4718], ["Ga", 0.1667, 0.6667, 0.4303], ["Ga", 0.3333, 1.0, 0.4303], ["Ga", 0.1667, 0.1667, 0.4303], ["Ga", 0.3333, 0.5, 0.4303], ["Ga", 0.5, 0.8333, 0.4303], ["Ga", 0.5, 0.3333, 0.4303], ["Ga", 0.6667, 0.6667, 0.4303], ["Ga", 0.8333, 1.0, 0.4303], ["Ga", 0.6667, 0.1667, 0.4303], ["Ga", 0.8333, 0.5, 0.4303], ["Ga", 0.0, 0.8333, 0.4303], ["Ga", 1.0, 0.3333, 0.4303], ["N", 0.0, 0.5, 0.4167], ["N", 0.1667, 0.8333, 0.4167], ["N", 0.0, 0.0, 0.4167], ["N", 0.1667, 0.3333, 0.4167], ["N", 0.3333, 0.6667, 0.4167], ["N", 0.3333, 0.1667, 0.4167], ["N", 0.5, 0.5, 0.4167], ["N", 0.6667, 0.8333, 0.4167], ["N", 0.5, 0.0, 0.4167], ["N", 0.6667, 0.3333, 0.4167], ["N", 0.8333, 0.6667, 0.4167], ["N", 0.8333, 0.1667, 0.4167], ["Ga", 0.0, 0.5, 0.3751], ["Ga", 0.1667, 0.8333, 0.3751], ["Ga", 0.0, 0.0, 0.3751], ["Ga", 0.1667, 0.3333, 0.3751], ["Ga", 0.3333, 0.6667, 0.3751], ["Ga", 0.3333, 0.1667, 0.3751], ["Ga", 0.5, 0.5, 0.3751], ["Ga", 0.6667, 0.8333, 0.3751], ["Ga", 0.5, 0.0, 0.3751], ["Ga", 0.6667, 0.3333, 0.3751], ["Ga", 0.8333, 0.6667, 0.3751], ["Ga", 0.8333, 0.1667, 0.3751], ["N", 0.1667, 0.6667, 0.3615], ["N", 0.3333, 1.0, 0.3615], ["N", 0.1667, 0.1667, 0.3615], ["N", 0.3333, 0.5, 0.3615], ["N", 0.5, 0.8333, 0.3615], ["N", 0.5, 0.3333, 0.3615], ["N", 0.6667, 0.6667, 0.3615], ["N", 0.8333, 1.0, 0.3615], ["N", 0.6667, 0.1667, 0.3615], ["N", 0.8333, 0.5, 0.3615], ["N", 0.0, 0.8333, 0.3615], ["N", 1.0, 0.3333, 0.3615], ["H", 0.3333, 1.0, 0.3399], ["H", 0.1667, 0.1667, 0.3399], ["H", 0.3333, 0.5, 0.3399], ["H", 0.5, 0.8333, 0.3399], ["H", 0.6667, 0.6667, 0.3399], ["H", 0.6667, 0.1667, 0.3399], ["H", 0.8333, 0.5, 0.3399], ["H", 0.0, 0.8333, 0.3399], ["H", 1.0, 0.3333, 0.3399], ["Ga", 0.0033, 0.4969, 0.999], ["Ga", 0.1702, 0.8325, 0.9996], ["Ga", 0.998, 0.9997, 0.0006], ["Ga", 0.1667, 0.3283, 0.9991], ["Ga", 0.3376, 0.6629, 0.9979], ["Ga", 0.3339, 0.1615, 0.0003], ["Ga", 0.5006, 0.4923, 0.9997], ["Ga", 0.6669, 0.8312, 0.9988], ["Ga", 0.4962, 0.9906, 0.9994], ["Ga", 0.6691, 0.3306, 0.0026], ["Ga", 0.8344, 0.6633, 0.007], ["Ga", 0.8332, 0.1669, 0.0002], ["N", 0.1704, 0.665, 0.0121], ["N", 0.3331, 0.9967, 0.0142], ["N", 0.1677, 0.1632, 0.0135], ["N", 0.3353, 0.4969, 0.0127], ["N", 0.5009, 0.8258, 0.0136], ["N", 0.4998, 0.3284, 0.0143], ["N", 0.6661, 0.6627, 0.0129], ["N", 0.8318, 0.9984, 0.0137], ["N", 0.6634, 0.1597, 0.0136], ["N", 0.8378, 0.4987, 0.0148], ["N", 0.0016, 0.8322, 0.0132], ["N", 0.002, 0.3306, 0.0135], ["Ga", 0.1679, 0.6665, 0.0543], ["Ga", 0.3339, 0.0, 0.0552], ["Ga", 0.1674, 0.167, 0.055], ["Ga", 0.3332, 0.5, 0.0545], ["Ga", 0.4997, 0.832, 0.0548], ["Ga", 0.4993, 0.3325, 0.0554], ["Ga", 0.6647, 0.6665, 0.0555], ["Ga", 0.8328, 0.9999, 0.055], ["Ga", 0.6659, 0.1645, 0.0551], ["Ga", 0.8344, 0.4986, 0.0564], ["Ga", 0.0023, 0.8351, 0.0557], ["Ga", 0.0006, 0.3328, 0.0549], ["N", 0.0, 0.5, 0.0687], ["N", 0.1667, 0.8333, 0.0687], ["N", 0.0, 0.0, 0.0687], ["N", 0.1667, 0.3333, 0.0687], ["N", 0.3333, 0.6667, 0.0687], ["N", 0.3333, 0.1667, 0.0687], ["N", 0.5, 0.5, 0.0687], ["N", 0.6667, 0.8333, 0.0687], ["N", 0.5, 0.0, 0.0687], ["N", 0.6667, 0.3333, 0.0687], ["N", 0.8333, 0.6667, 0.0687], ["N", 0.8333, 0.1667, 0.0687], ["Ga", 0.0, 0.5, 0.1103], ["Ga", 0.1667, 0.8333, 0.1103], ["Ga", 0.0, 0.0, 0.1103], ["Ga", 0.1667, 0.3333, 0.1103], ["Ga", 0.3333, 0.6667, 0.1103], ["Ga", 0.3333, 0.1667, 0.1103], ["Ga", 0.5, 0.5, 0.1103], ["Ga", 0.6667, 0.8333, 0.1103], ["Ga", 0.5, 0.0, 0.1103], ["Ga", 0.6667, 0.3333, 0.1103], ["Ga", 0.8333, 0.6667, 0.1103], ["Ga", 0.8333, 0.1667, 0.1103], ["N", 0.1667, 0.6667, 0.1239], ["N", 0.3333, 1.0, 0.1239], ["N", 0.1667, 0.1667, 0.1239], ["N", 0.3333, 0.5, 0.1239], ["N", 0.5, 0.8333, 0.1239], ["N", 0.5, 0.3333, 0.1239], ["N", 0.6667, 0.6667, 0.1239], ["N", 0.8333, 1.0, 0.1239], ["N", 0.6667, 0.1667, 0.1239], ["N", 0.8333, 0.5, 0.1239], ["N", 0.0, 0.8333, 0.1239], ["N", 1.0, 0.3333, 0.1239], ["Ga", 0.1667, 0.6667, 0.1654], ["Ga", 0.3333, 1.0, 0.1654], ["Ga", 0.1667, 0.1667, 0.1654], ["Ga", 0.3333, 0.5, 0.1654], ["Ga", 0.5, 0.8333, 0.1654], ["Ga", 0.5, 0.3333, 0.1654], ["Ga", 0.6667, 0.6667, 0.1654], ["Ga", 0.8333, 1.0, 0.1654], ["Ga", 0.6667, 0.1667, 0.1654], ["Ga", 0.8333, 0.5, 0.1654], ["Ga", 0.0, 0.8333, 0.1654], ["Ga", 1.0, 0.3333, 0.1654], ["N", 0.0, 0.5, 0.179], ["N", 0.1667, 0.8333, 0.179], ["N", 0.0, 0.0, 0.179], ["N", 0.1667, 0.3333, 0.179], ["N", 0.3333, 0.6667, 0.179], ["N", 0.3333, 0.1667, 0.179], ["N", 0.5, 0.5, 0.179], ["N", 0.6667, 0.8333, 0.179], ["N", 0.5, 0.0, 0.179], ["N", 0.6667, 0.3333, 0.179], ["N", 0.8333, 0.6667, 0.179], ["N", 0.8333, 0.1667, 0.179], ["Ga", 0.0, 0.5, 0.2206], ["Ga", 0.1667, 0.8333, 0.2206], ["Ga", 0.0, 0.0, 0.2206], ["Ga", 0.1667, 0.3333, 0.2206], ["Ga", 0.3333, 0.6667, 0.2206], ["Ga", 0.3333, 0.1667, 0.2206], ["Ga", 0.5, 0.5, 0.2206], ["Ga", 0.6667, 0.8333, 0.2206], ["Ga", 0.5, 0.0, 0.2206], ["Ga", 0.6667, 0.3333, 0.2206], ["Ga", 0.8333, 0.6667, 0.2206], ["Ga", 0.8333, 0.1667, 0.2206], ["N", 0.1667, 0.6667, 0.2341], ["N", 0.3333, 1.0, 0.2341], ["N", 0.1667, 0.1667, 0.2341], ["N", 0.3333, 0.5, 0.2341], ["N", 0.5, 0.8333, 0.2341], ["N", 0.5, 0.3333, 0.2341], ["N", 0.6667, 0.6667, 0.2341], ["N", 0.8333, 1.0, 0.2341], ["N", 0.6667, 0.1667, 0.2341], ["N", 0.8333, 0.5, 0.2341], ["N", 0.0, 0.8333, 0.2341], ["N", 1.0, 0.3333, 0.2341], ["H", 0.3333, 1.0, 0.2558], ["H", 0.1667, 0.1667, 0.2558], ["H", 0.3333, 0.5, 0.2558], ["H", 0.5, 0.8333, 0.2558], ["H", 0.6667, 0.6667, 0.2558], ["H", 0.6667, 0.1667, 0.2558], ["H", 0.8333, 0.5, 0.2558], ["H", 0.0, 0.8333, 0.2558], ["H", 1.0, 0.3333, 0.2558], ["O", 0.9452, 0.6802, 0.686], ["O", 0.097, 0.4285, 0.6978], ["O", 0.3987, 0.9315, 0.9065], ["O", 0.3237, 0.353, 0.8413], ["O", 0.0532, 0.8461, 0.7512], ["Zr", 0.2014, 0.0087, 0.7728], ["O", 0.9465, 0.0257, 0.906], ["Zr", 0.5124, 0.2993, 0.9394], ["O", 0.4503, 0.7632, 0.7361], ["O", 0.169, 0.8426, 0.9599], ["O", 0.653, 0.5272, 0.6782], ["O", 0.2234, 0.1022, 0.9036], ["Zr", 0.4003, 0.3867, 0.7585], ["Zr", 0.8423, 0.3516, 0.9345], ["O", 0.8986, 0.7543, 0.8625], ["O", 0.3612, 0.2211, 0.6351], ["O", 0.8279, 0.9652, 0.8513], ["Zr", 0.1131, 0.2251, 0.8185], ["O", 0.2477, 0.3743, 0.7924], ["O", 0.4943, 0.4245, 0.7209], ["O", 0.3406, 0.1521, 0.9604], ["O", 0.3779, 0.0283, 0.746], ["Zr", 0.657, 0.3932, 0.7184], ["O", 0.9746, 0.4921, 0.6359], ["O", 0.3839, 0.1478, 0.7973], ["O", 0.3824, 0.6971, 0.7921], ["O", 0.6711, 0.3315, 0.6354], ["O", 0.8256, 0.5101, 0.9162], ["O", 0.0019, 0.529, 0.7967], ["O", 0.0363, 0.3249, 0.8473], ["Zr", 0.1967, 0.6754, 0.7828], ["Zr", 0.7628, 0.7613, 0.8319], ["Zr", 0.3902, 0.5452, 0.8203], ["O", 0.2744, 0.4402, 0.7355], ["Sc", 0.0136, 0.5648, 0.7095], ["O", 0.7704, 0.8087, 0.7472], ["O", 0.0941, 0.9436, 0.6973], ["Sc", 0.306, 0.0811, 0.7078], ["O", 0.6819, 0.3461, 0.9642], ["O", 0.7342, 0.3264, 0.7995], ["Zr", 0.9584, 0.6413, 0.8904], ["O", 0.6698, 0.989, 0.7547], ["Zr", 0.5823, 0.684, 0.6647], ["O", 0.2098, 0.9938, 0.8504], ["Zr", 0.4282, 0.3594, 0.6662], ["O", 0.8265, 0.3992, 0.6882], ["Zr", 0.8919, 0.3612, 0.8252], ["O", 0.183, 0.8493, 0.6367], ["O", 0.978, 0.9896, 0.6365], ["Zr", 0.3804, 0.0098, 0.8295], ["Zr", 0.9095, 0.152, 0.8773], ["O", 0.7884, 0.8304, 0.6847], ["Zr", 0.606, 0.1538, 0.6633], ["O", 0.4226, 0.9954, 0.6879], ["Zr", 0.1283, 0.2567, 0.7146], ["O", 0.4734, 0.1722, 0.8614], ["O", 0.2664, 0.4694, 0.8996], ["Zr", 0.8093, 0.5191, 0.6559], ["O", 0.5519, 0.043, 0.8023], ["O", 0.4363, 0.3673, 0.908], ["O", 0.9914, 0.0034, 0.9615], ["O", 0.7584, 0.1823, 0.8542], ["Sc", 0.8061, 0.5198, 0.7803], ["O", 0.809, 0.6594, 0.8041], ["O", 0.1008, 0.1528, 0.8612], ["O", 0.5191, 0.5284, 0.634], ["Zr", 0.3135, 0.6107, 0.709], ["Zr", 0.3398, 0.8235, 0.6583], ["O", 0.4979, 0.4674, 0.9605], ["Sc", 0.865, 0.0352, 0.7708], ["O", 0.5702, 0.6398, 0.8421], ["O", 0.4986, 0.0072, 0.6342], ["O", 0.1436, 0.6512, 0.9025], ["O", 0.7081, 0.8725, 0.8014], ["O", 0.9877, 0.1747, 0.6803], ["Zr", 0.5585, 0.1717, 0.7718], ["O", 0.5968, 0.3766, 0.7631], ["O", 0.2036, 0.6899, 0.6877], ["Zr", 0.3377, 0.2386, 0.8733], ["O", 0.9049, 0.1845, 0.8035], ["Zr", 0.3334, 0.4683, 0.9377], ["O", 0.984, 0.4775, 0.9611], ["O", 0.6419, 0.2081, 0.7317], ["O", 0.1553, 0.6241, 0.7424], ["O", 0.45, 0.9302, 0.9632], ["Zr", 0.0443, 0.9549, 0.8757], ["Sc", 0.0271, 0.8563, 0.658], ["Zr", 0.8191, 0.0054, 0.9395], ["O", 0.0624, 0.0537, 0.7946], ["O", 0.8648, 0.6937, 0.6331], ["O", 0.4841, 0.7843, 0.6837], ["O", 0.517, 0.251, 0.6862], ["Sc", 0.5554, 0.972, 0.7191], ["O", 0.7259, 0.0497, 0.9051], ["Sc", 0.143, 0.9963, 0.9388], ["O", 0.9558, 0.5092, 0.8583], ["Zr", 0.5682, 0.0752, 0.8869], ["O", 0.8286, 0.1702, 0.9605], ["O", 0.355, 0.6925, 0.6331], ["Zr", 0.829, 0.0061, 0.6622], ["Zr", 0.5825, 0.7696, 0.7661], ["O", 0.8301, 0.1769, 0.6366], ["O", 0.6713, 0.8467, 0.6353], ["O", 0.2586, 0.588, 0.8414], ["Zr", 0.1404, 0.5023, 0.8754], ["O", 0.3338, 0.6414, 0.9568], ["O", 0.5014, 0.9442, 0.8515], ["Zr", 0.911, 0.7928, 0.7213], ["O", 0.8452, 0.5689, 0.7359], ["O", 0.185, 0.3303, 0.9603], ["Sc", 0.6807, 0.0102, 0.8275], ["O", 0.0475, 0.8376, 0.9094], ["O", 0.686, 0.8397, 0.9601], ["Zr", 0.3036, 0.802, 0.9372], ["O", 0.9591, 0.3243, 0.9029], ["O", 0.6935, 0.0603, 0.6853], ["O", 0.9812, 0.127, 0.7391], ["O", 0.3942, 0.524, 0.6814], ["O", 0.2598, 0.2242, 0.6898], ["O", 0.1572, 0.3594, 0.6344], ["O", 0.2557, 0.1786, 0.7448], ["Zr", 0.0118, 0.3484, 0.6578], ["O", 0.233, 0.8628, 0.7982], ["O", 0.6205, 0.2339, 0.9152], ["O", 0.5158, 0.5693, 0.7811]]}, "structure_after_r2scan": {"lattice_angstrom": [[9.567, 5.524, 0.0], [-9.567, 5.524, 0.0], [0.0, 0.0, 47.103]], "sites_fractional": [["Ga", 0.9993, 0.5037, 0.5962], ["Ga", 0.1703, 0.8383, 0.5966], ["Ga", 0.0006, 0.0041, 0.5968], ["Ga", 0.1686, 0.3386, 0.596], ["Ga", 0.3353, 0.6686, 0.5952], ["Ga", 0.3368, 0.1757, 0.5977], ["Ga", 0.5027, 0.5049, 0.5955], ["Ga", 0.6666, 0.837, 0.5958], ["Ga", 0.5003, 0.0021, 0.5947], ["Ga", 0.6653, 0.3346, 0.5951], ["Ga", 0.8373, 0.6748, 0.5942], ["Ga", 0.8335, 0.1712, 0.5959], ["N", 0.1663, 0.6696, 0.5827], ["N", 0.3346, 0.0065, 0.5829], ["N", 0.1671, 0.1703, 0.5832], ["N", 0.3352, 0.5026, 0.5819], ["N", 0.5018, 0.8371, 0.5815], ["N", 0.5026, 0.3388, 0.5818], ["N", 0.6695, 0.6727, 0.5819], ["N", 0.8343, 0.0046, 0.5827], ["N", 0.6673, 0.1692, 0.582], ["N", 0.8328, 0.5033, 0.5822], ["N", 0.0058, 0.8407, 0.5821], ["N", 0.9996, 0.3372, 0.5823], ["Ga", 0.1664, 0.6671, 0.541], ["Ga", 0.3332, 0.0012, 0.5412], ["Ga", 0.1669, 0.1671, 0.5414], ["Ga", 0.3335, 0.5001, 0.5407], ["Ga", 0.5005, 0.8338, 0.5404], ["Ga", 0.5001, 0.3339, 0.5407], ["Ga", 0.6667, 0.6674, 0.5406], ["Ga", 0.8336, 0.0006, 0.541], ["Ga", 0.667, 0.167, 0.5406], ["Ga", 0.8333, 0.5002, 0.5407], ["Ga", 0.0015, 0.8349, 0.5408], ["Ga", 0.0, 0.3339, 0.5409], ["N", 0.0, 0.5, 0.5269], ["N", 0.1667, 0.8333, 0.5269], ["N", 0.0, 0.0, 0.5269], ["N", 0.1667, 0.3333, 0.5269], ["N", 0.3333, 0.6667, 0.5269], ["N", 0.3333, 0.1667, 0.5269], ["N", 0.5, 0.5, 0.5269], ["N", 0.6667, 0.8333, 0.5269], ["N", 0.5, 0.0, 0.5269], ["N", 0.6667, 0.3333, 0.5269], ["N", 0.8333, 0.6667, 0.5269], ["N", 0.8333, 0.1667, 0.5269], ["Ga", 0.0, 0.5, 0.4854], ["Ga", 0.1667, 0.8333, 0.4854], ["Ga", 0.0, 0.0, 0.4854], ["Ga", 0.1667, 0.3333, 0.4854], ["Ga", 0.3333, 0.6667, 0.4854], ["Ga", 0.3333, 0.1667, 0.4854], ["Ga", 0.5, 0.5, 0.4854], ["Ga", 0.6667, 0.8333, 0.4854], ["Ga", 0.5, 0.0, 0.4854], ["Ga", 0.6667, 0.3333, 0.4854], ["Ga", 0.8333, 0.6667, 0.4854], ["Ga", 0.8333, 0.1667, 0.4854], ["N", 0.1667, 0.6667, 0.4718], ["N", 0.3333, 1.0, 0.4718], ["N", 0.1667, 0.1667, 0.4718], ["N", 0.3333, 0.5, 0.4718], ["N", 0.5, 0.8333, 0.4718], ["N", 0.5, 0.3333, 0.4718], ["N", 0.6667, 0.6667, 0.4718], ["N", 0.8333, 1.0, 0.4718], ["N", 0.6667, 0.1667, 0.4718], ["N", 0.8333, 0.5, 0.4718], ["N", 0.0, 0.8333, 0.4718], ["N", 1.0, 0.3333, 0.4718], ["Ga", 0.1667, 0.6667, 0.4303], ["Ga", 0.3333, 1.0, 0.4303], ["Ga", 0.1667, 0.1667, 0.4303], ["Ga", 0.3333, 0.5, 0.4303], ["Ga", 0.5, 0.8333, 0.4303], ["Ga", 0.5, 0.3333, 0.4303], ["Ga", 0.6667, 0.6667, 0.4303], ["Ga", 0.8333, 1.0, 0.4303], ["Ga", 0.6667, 0.1667, 0.4303], ["Ga", 0.8333, 0.5, 0.4303], ["Ga", 0.0, 0.8333, 0.4303], ["Ga", 1.0, 0.3333, 0.4303], ["N", 0.0, 0.5, 0.4167], ["N", 0.1667, 0.8333, 0.4167], ["N", 0.0, 0.0, 0.4167], ["N", 0.1667, 0.3333, 0.4167], ["N", 0.3333, 0.6667, 0.4167], ["N", 0.3333, 0.1667, 0.4167], ["N", 0.5, 0.5, 0.4167], ["N", 0.6667, 0.8333, 0.4167], ["N", 0.5, 0.0, 0.4167], ["N", 0.6667, 0.3333, 0.4167], ["N", 0.8333, 0.6667, 0.4167], ["N", 0.8333, 0.1667, 0.4167], ["Ga", 0.0, 0.5, 0.3751], ["Ga", 0.1667, 0.8333, 0.3751], ["Ga", 0.0, 0.0, 0.3751], ["Ga", 0.1667, 0.3333, 0.3751], ["Ga", 0.3333, 0.6667, 0.3751], ["Ga", 0.3333, 0.1667, 0.3751], ["Ga", 0.5, 0.5, 0.3751], ["Ga", 0.6667, 0.8333, 0.3751], ["Ga", 0.5, 0.0, 0.3751], ["Ga", 0.6667, 0.3333, 0.3751], ["Ga", 0.8333, 0.6667, 0.3751], ["Ga", 0.8333, 0.1667, 0.3751], ["N", 0.1667, 0.6667, 0.3615], ["N", 0.3333, 1.0, 0.3615], ["N", 0.1667, 0.1667, 0.3615], ["N", 0.3333, 0.5, 0.3615], ["N", 0.5, 0.8333, 0.3615], ["N", 0.5, 0.3333, 0.3615], ["N", 0.6667, 0.6667, 0.3615], ["N", 0.8333, 1.0, 0.3615], ["N", 0.6667, 0.1667, 0.3615], ["N", 0.8333, 0.5, 0.3615], ["N", 0.0, 0.8333, 0.3615], ["N", 1.0, 0.3333, 0.3615], ["H", 0.3333, 1.0, 0.3399], ["H", 0.1667, 0.1667, 0.3399], ["H", 0.3333, 0.5, 0.3399], ["H", 0.5, 0.8333, 0.3399], ["H", 0.6667, 0.6667, 0.3399], ["H", 0.6667, 0.1667, 0.3399], ["H", 0.8333, 0.5, 0.3399], ["H", 0.0, 0.8333, 0.3399], ["H", 1.0, 0.3333, 0.3399], ["Ga", 0.0004, 0.4956, 0.9985], ["Ga", 0.1681, 0.8319, 0.9988], ["Ga", 0.9958, 0.9991, 0.0005], ["Ga", 0.1649, 0.3278, 0.9985], ["Ga", 0.3357, 0.6621, 0.9977], ["Ga", 0.3309, 0.1602, 0.9999], ["Ga", 0.4985, 0.4918, 0.9993], ["Ga", 0.6651, 0.8303, 0.9987], ["Ga", 0.4928, 0.9886, 0.9991], ["Ga", 0.666, 0.3291, 0.0022], ["Ga", 0.833, 0.6629, 0.0065], ["Ga", 0.8308, 0.1657, 0.9999], ["N", 0.1681, 0.664, 0.0118], ["N", 0.3305, 0.9957, 0.0141], ["N", 0.1656, 0.1629, 0.0134], ["N", 0.3333, 0.496, 0.0127], ["N", 0.4991, 0.825, 0.0136], ["N", 0.4973, 0.3275, 0.0141], ["N", 0.6645, 0.6619, 0.0129], ["N", 0.8298, 0.9979, 0.0138], ["N", 0.6611, 0.1584, 0.0134], ["N", 0.8353, 0.4975, 0.0145], ["N", 0.0002, 0.8318, 0.0132], ["N", 0.0, 0.3299, 0.0132], ["Ga", 0.1675, 0.6664, 0.054], ["Ga", 0.3335, 0.9999, 0.055], ["Ga", 0.1672, 0.1672, 0.0547], ["Ga", 0.3329, 0.4998, 0.0543], ["Ga", 0.4995, 0.832, 0.0546], ["Ga", 0.4989, 0.3324, 0.0552], ["Ga", 0.6645, 0.6663, 0.0553], ["Ga", 0.8325, 0.0, 0.0549], ["Ga", 0.6655, 0.1642, 0.0549], ["Ga", 0.8342, 0.4985, 0.056], ["Ga", 0.0022, 0.835, 0.0555], ["Ga", 0.0004, 0.3327, 0.0546], ["N", 0.0, 0.5, 0.0687], ["N", 0.1667, 0.8333, 0.0687], ["N", 0.0, 0.0, 0.0687], ["N", 0.1667, 0.3333, 0.0687], ["N", 0.3333, 0.6667, 0.0687], ["N", 0.3333, 0.1667, 0.0687], ["N", 0.5, 0.5, 0.0687], ["N", 0.6667, 0.8333, 0.0687], ["N", 0.5, 0.0, 0.0687], ["N", 0.6667, 0.3333, 0.0687], ["N", 0.8333, 0.6667, 0.0687], ["N", 0.8333, 0.1667, 0.0687], ["Ga", 0.0, 0.5, 0.1103], ["Ga", 0.1667, 0.8333, 0.1103], ["Ga", 0.0, 0.0, 0.1103], ["Ga", 0.1667, 0.3333, 0.1103], ["Ga", 0.3333, 0.6667, 0.1103], ["Ga", 0.3333, 0.1667, 0.1103], ["Ga", 0.5, 0.5, 0.1103], ["Ga", 0.6667, 0.8333, 0.1103], ["Ga", 0.5, 0.0, 0.1103], ["Ga", 0.6667, 0.3333, 0.1103], ["Ga", 0.8333, 0.6667, 0.1103], ["Ga", 0.8333, 0.1667, 0.1103], ["N", 0.1667, 0.6667, 0.1239], ["N", 0.3333, 1.0, 0.1239], ["N", 0.1667, 0.1667, 0.1239], ["N", 0.3333, 0.5, 0.1239], ["N", 0.5, 0.8333, 0.1239], ["N", 0.5, 0.3333, 0.1239], ["N", 0.6667, 0.6667, 0.1239], ["N", 0.8333, 1.0, 0.1239], ["N", 0.6667, 0.1667, 0.1239], ["N", 0.8333, 0.5, 0.1239], ["N", 0.0, 0.8333, 0.1239], ["N", 1.0, 0.3333, 0.1239], ["Ga", 0.1667, 0.6667, 0.1654], ["Ga", 0.3333, 1.0, 0.1654], ["Ga", 0.1667, 0.1667, 0.1654], ["Ga", 0.3333, 0.5, 0.1654], ["Ga", 0.5, 0.8333, 0.1654], ["Ga", 0.5, 0.3333, 0.1654], ["Ga", 0.6667, 0.6667, 0.1654], ["Ga", 0.8333, 1.0, 0.1654], ["Ga", 0.6667, 0.1667, 0.1654], ["Ga", 0.8333, 0.5, 0.1654], ["Ga", 0.0, 0.8333, 0.1654], ["Ga", 1.0, 0.3333, 0.1654], ["N", 0.0, 0.5, 0.179], ["N", 0.1667, 0.8333, 0.179], ["N", 0.0, 0.0, 0.179], ["N", 0.1667, 0.3333, 0.179], ["N", 0.3333, 0.6667, 0.179], ["N", 0.3333, 0.1667, 0.179], ["N", 0.5, 0.5, 0.179], ["N", 0.6667, 0.8333, 0.179], ["N", 0.5, 0.0, 0.179], ["N", 0.6667, 0.3333, 0.179], ["N", 0.8333, 0.6667, 0.179], ["N", 0.8333, 0.1667, 0.179], ["Ga", 0.0, 0.5, 0.2206], ["Ga", 0.1667, 0.8333, 0.2206], ["Ga", 0.0, 0.0, 0.2206], ["Ga", 0.1667, 0.3333, 0.2206], ["Ga", 0.3333, 0.6667, 0.2206], ["Ga", 0.3333, 0.1667, 0.2206], ["Ga", 0.5, 0.5, 0.2206], ["Ga", 0.6667, 0.8333, 0.2206], ["Ga", 0.5, 0.0, 0.2206], ["Ga", 0.6667, 0.3333, 0.2206], ["Ga", 0.8333, 0.6667, 0.2206], ["Ga", 0.8333, 0.1667, 0.2206], ["N", 0.1667, 0.6667, 0.2341], ["N", 0.3333, 1.0, 0.2341], ["N", 0.1667, 0.1667, 0.2341], ["N", 0.3333, 0.5, 0.2341], ["N", 0.5, 0.8333, 0.2341], ["N", 0.5, 0.3333, 0.2341], ["N", 0.6667, 0.6667, 0.2341], ["N", 0.8333, 1.0, 0.2341], ["N", 0.6667, 0.1667, 0.2341], ["N", 0.8333, 0.5, 0.2341], ["N", 0.0, 0.8333, 0.2341], ["N", 1.0, 0.3333, 0.2341], ["H", 0.3333, 1.0, 0.2558], ["H", 0.1667, 0.1667, 0.2558], ["H", 0.3333, 0.5, 0.2558], ["H", 0.5, 0.8333, 0.2558], ["H", 0.6667, 0.6667, 0.2558], ["H", 0.6667, 0.1667, 0.2558], ["H", 0.8333, 0.5, 0.2558], ["H", 0.0, 0.8333, 0.2558], ["H", 1.0, 0.3333, 0.2558], ["O", 0.9433, 0.67, 0.6862], ["O", 0.0941, 0.4237, 0.6983], ["O", 0.3951, 0.9186, 0.9065], ["O", 0.3254, 0.3587, 0.8419], ["O", 0.0258, 0.8464, 0.7523], ["Zr", 0.1864, 0.0003, 0.7723], ["O", 0.9467, 0.0298, 0.9066], ["Zr", 0.5034, 0.2941, 0.9392], ["O", 0.4462, 0.7594, 0.736], ["O", 0.1597, 0.8372, 0.9593], ["O", 0.6522, 0.5238, 0.6786], ["O", 0.2183, 0.0878, 0.9027], ["Zr", 0.3951, 0.3813, 0.758], ["Zr", 0.8338, 0.3466, 0.9341], ["O", 0.884, 0.7431, 0.8622], ["O", 0.3601, 0.2196, 0.6351], ["O", 0.8416, 0.9636, 0.8512], ["Zr", 0.1125, 0.2287, 0.819], ["O", 0.2457, 0.3713, 0.792], ["O", 0.4837, 0.4025, 0.7198], ["O", 0.3327, 0.149, 0.9602], ["O", 0.3595, 0.0245, 0.7473], ["Zr", 0.65, 0.3786, 0.7185], ["O", 0.9727, 0.4878, 0.6359], ["O", 0.3685, 0.1346, 0.799], ["O", 0.3856, 0.6995, 0.7921], ["O", 0.6705, 0.328, 0.635], ["O", 0.8104, 0.4979, 0.9154], ["O", 0.9843, 0.5165, 0.7962], ["O", 0.0226, 0.3121, 0.8488], ["Zr", 0.1893, 0.6606, 0.7851], ["Zr", 0.762, 0.7596, 0.8306], ["Zr", 0.3881, 0.5456, 0.8191], ["O", 0.2736, 0.4366, 0.7352], ["Sc", 0.0132, 0.5567, 0.7107], ["O", 0.7267, 0.7497, 0.7415], ["O", 0.0983, 0.9341, 0.6971], ["Sc", 0.3012, 0.0726, 0.7078], ["O", 0.6727, 0.3382, 0.9639], ["O", 0.7182, 0.3141, 0.8005], ["Zr", 0.9445, 0.6338, 0.8897], ["O", 0.677, 0.9767, 0.7528], ["Zr", 0.5841, 0.6794, 0.6648], ["O", 0.1827, 0.9519, 0.8499], ["Zr", 0.4259, 0.3544, 0.6669], ["O", 0.8197, 0.3852, 0.6877], ["Zr", 0.882, 0.3521, 0.8241], ["O", 0.1813, 0.8457, 0.6368], ["O", 0.9796, 0.9868, 0.6361], ["Zr", 0.3583, 0.9913, 0.8294], ["Zr", 0.9, 0.1447, 0.8772], ["O", 0.7985, 0.8288, 0.6835], ["Zr", 0.6087, 0.1516, 0.6631], ["O", 0.4244, 0.9906, 0.6886], ["Zr", 0.1243, 0.2484, 0.7149], ["O", 0.4529, 0.156, 0.8614], ["O", 0.266, 0.485, 0.8991], ["Zr", 0.808, 0.5136, 0.6565], ["O", 0.5403, 0.0278, 0.802], ["O", 0.4215, 0.3621, 0.9086], ["O", 0.9836, 0.9998, 0.9617], ["O", 0.7414, 0.1589, 0.8531], ["Sc", 0.7952, 0.5085, 0.78], ["O", 0.7976, 0.6501, 0.8033], ["O", 0.1085, 0.1519, 0.8612], ["O", 0.5181, 0.5253, 0.6343], ["Zr", 0.3138, 0.6067, 0.709], ["Zr", 0.3375, 0.821, 0.659], ["O", 0.4927, 0.4658, 0.9602], ["Sc", 0.8695, 0.0498, 0.7727], ["O", 0.566, 0.6623, 0.8412], ["O", 0.4981, 0.0043, 0.6343], ["O", 0.1311, 0.6481, 0.9012], ["O", 0.717, 0.8772, 0.8], ["O", 0.9884, 0.1714, 0.6799], ["Zr", 0.5416, 0.162, 0.773], ["O", 0.5883, 0.3678, 0.7632], ["O", 0.2029, 0.6857, 0.6884], ["Zr", 0.3287, 0.236, 0.8737], ["O", 0.9193, 0.2056, 0.8013], ["Zr", 0.3283, 0.4664, 0.9368], ["O", 0.9756, 0.474, 0.9607], ["O", 0.627, 0.1907, 0.7329], ["O", 0.1495, 0.6166, 0.7443], ["O", 0.4389, 0.9246, 0.9634], ["Zr", 0.0314, 0.9464, 0.8747], ["Sc", 0.0239, 0.8512, 0.6584], ["Zr", 0.8129, 0.0018, 0.9393], ["O", 0.056, 0.0565, 0.7955], ["O", 0.8618, 0.6866, 0.6332], ["O", 0.486, 0.7816, 0.6836], ["O", 0.5169, 0.2447, 0.6853], ["Sc", 0.5603, 0.9635, 0.7178], ["O", 0.7181, 0.0437, 0.9047], ["Sc", 0.1291, 0.9875, 0.9377], ["O", 0.9436, 0.4997, 0.8581], ["Zr", 0.5574, 0.0676, 0.8863], ["O", 0.8217, 0.1658, 0.9603], ["O", 0.3507, 0.6909, 0.6332], ["Zr", 0.831, 0.0036, 0.6617], ["Zr", 0.5816, 0.7645, 0.7651], ["O", 0.8305, 0.1738, 0.6363], ["O", 0.6719, 0.8421, 0.6353], ["O", 0.2291, 0.5707, 0.8363], ["Zr", 0.1292, 0.4989, 0.8741], ["O", 0.3284, 0.6376, 0.9571], ["O", 0.4798, 0.926, 0.8518], ["Zr", 0.8936, 0.7726, 0.7204], ["O", 0.8406, 0.5536, 0.7357], ["O", 0.1799, 0.329, 0.9597], ["Sc", 0.6504, 0.9823, 0.8282], ["O", 0.0233, 0.8276, 0.9095], ["O", 0.6797, 0.8364, 0.9601], ["Zr", 0.2948, 0.7933, 0.9372], ["O", 0.9512, 0.3205, 0.9026], ["O", 0.6958, 0.0557, 0.6846], ["O", 0.9727, 0.1149, 0.7382], ["O", 0.3961, 0.5214, 0.6816], ["O", 0.2558, 0.2178, 0.6898], ["O", 0.1553, 0.3576, 0.6344], ["O", 0.243, 0.1747, 0.7454], ["Zr", 0.0104, 0.3456, 0.658], ["O", 0.2199, 0.8491, 0.7968], ["O", 0.6064, 0.2246, 0.9147], ["O", 0.5087, 0.5603, 0.7819]]}, "definitions": "The barrier for holes is the channel's valence edge less the insulator's, and that for electrons is the insulator's conduction edge less the channel's. By our own rule, the glass's valence edge passes over one filled level for every 20 anions, which in oxides usually puts it 0.2 to 0.7 eV under the highest, and with nitrogen can put it further. Its conduction edge passes over up to as many empty levels that are spread over fewer than ten atoms.", "run_times": ["r²SCAN and HSE06 on the channel's crystal (4 atoms): 11 s on 16 vCPUs (Intel Xeon).", "melt, quench and vibrations of the glass with PET-MAD, 6 runs (87 atoms): 1,671 to 1,768 s each on 4 vCPUs (AMD EPYC).", "r²SCAN relaxation of the glass in the DFT code, 6 runs (87 atoms): 64 to 250 s each on 16 vCPUs (AMD EPYC, Intel Xeon).", "levels of the glass in the DFT code, once with HSE06 and twice with dielectric-dependent PBE0, 6 runs (87 atoms): 143 to 413 s each on 16 vCPUs (AMD EPYC).", "melt and quench of the insulator on the channel with PET-MAD, 10 runs (293 atoms): 1,085 to 1,841 s each on 16 vCPUs (AMD EPYC, Intel Xeon).", "r²SCAN relaxation of the stack in the DFT code, 10 runs (383 atoms): 348 to 1,406 s each on 16 vCPUs (AMD EPYC, Intel Xeon)."]}